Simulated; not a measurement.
{"formula": "Cs2NaTiF6", "space_group": "C2/m", "property": "band gap", "method": {"name": "HSE06, without phonons or spin–orbit coupling", "program": "dft", "known_error": "In our tests on 44 magnetic insulators of 3d metals, HSE06 missed the measured gap, mostly an edge of absorption, by 0.7 eV on average, and was usually too wide."}, "notes": ["Excitations within a partly filled d shell can absorb light far below this gap.", "Coordinates of k are in the reciprocal axes of the conventional cell.", "The remaining notes are on the crystal's structure and ground state.", "r²SCAN+U can choose the wrong magnetic order, or give one to a crystal that really has none.", "A U can give moments to a compound with one d electron that really has none, as it does the metal SrVO₃, and VO₂, whose ions really pair.", "With a U, an order of the d orbitals can distort a crystal far more than it really does."], "caution": "The crystal's structure or ground state is in some doubt; see the notes after the results.", "structure": {"cell": {"a": 10.856, "b": 6.289, "c": 15.175, "beta": 90.34}, "sites": [["Cs", "4i", 0.0056, 0, 0.7512], ["Cs", "4i", 0.3302, 0, 0.3966], ["Cs", "4i", 0.3333, 0, 0.0889], ["Na", "2a", 0, 0, 0], ["Na", "4i", 0.3371, 0, 0.6437], ["Ti", "2c", 0, 0, 0.5], ["Ti", "4i", 0.3363, 0, 0.8401], ["F", "4i", 0.1549, 0, 0.5738], ["F", "4i", 0.1825, 0, 0.9142], ["F", "4i", 0.4817, 0, 0.7581], ["F", "8j", 0.0729, 0.2283, 0.4274], ["F", "8j", 0.0912, 0.2681, 0.0889], ["F", "8j", 0.2338, 0.2829, 0.2403]], "relaxed_in": "r²SCAN+U (U = 1.4 eV on Ti)", "starting_structure": "a measured one from the Crystallography Open Database"}, "values": {"band_gap_eV": 3.24, "gap_type": "direct", "valence_top_at": "zone-boundary point k = (1, 0, 0)", "conduction_bottom_at": "zone-boundary point k = (1, 0, 0)", "least_direct_gap_eV": 3.24, "sizes_of_the_largest_moments_within_atomic_spheres_μB": {"Ti": 0.72}}, "ground_state": {"method": "r²SCAN+U", "program": "dft", "energy_above_hull_meV_per_atom": 0, "band_gap_eV": 1.95, "magnetic_order": "ferromagnetic", "kind_of_order_is_decided_in_this_method": false}, "notes_on_the_results": {"notes": ["Both edges belong to the majority spin.", "The remaining notes are on the crystal's structure and ground state.", "The crystal's relaxation began in space group P-3m1 with 30 atoms in the primitive cell, and didn't keep that symmetry.", "The magnetic order is undecided, since the lowest states are too close to rank with confidence."]}, "run_times": {"this_property": ["HSE06 single point with band energies (30 atoms, 24 k-points, bands at 2 k-points, spin-polarised): 74 s on 32 vCPUs (AMD EPYC)."]}}